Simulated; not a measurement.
{"formula": "Cd2Nb2O7", "space_group": "Ima2", "property": "lattice thermal conductivity", "of": {"temperature_K": 600}, "method": {"name": "the phonons' Boltzmann equation with three-phonon, four-phonon and isotope scattering, and wave-like tunnelling between branches, on forces from r²SCAN", "program": "The DFT code, phono3py 4.13 and FourPhonon 1.3, with our own scripts for the force constants", "known_error": "In our tests near 300 K, some in PBEsol, crystals that were too anharmonic for this method or had imaginary modes came out at 0.3 to 4 times the measured value."}, "notes": ["An element's sites are numbered in the order in which the structure lists them.", "Wavevectors q are in the reciprocal axes of the conventional cell. After ≡ comes the shortest equivalent one.", "The remaining notes are on the crystal's structure and ground state.", "The gap in r²SCAN is typically 20 to 30% too narrow, by our tests."], "caution": "Some of these results are doubtful; see the notes after them.", "structure": {"cell": {"a": 7.332, "b": 10.405, "c": 7.381}, "sites": [["Cd", "4a", 0, 0, 0], ["Cd", "4b", 0.25, 0.2437, 0.2443], ["Nb", "4a", 0, 0, 0.4999], ["Nb", "4b", 0.25, 0.7437, 0.7538], ["O", "4b", 0.25, 0.0668, 0.4789], ["O", "4b", 0.25, 0.1256, 0.9878], ["O", "4b", 0.25, 0.6802, 0.4856], ["O", "8c", 0.0542, 0.6244, 0.7892], ["O", "8c", 0.0589, 0.6268, 0.1746]], "relaxed_in": "r²SCAN", "starting_structure": "a calculated one from the Materials Project"}, "values": {"conductivity_W_per_m_K": null}, "ground_state": {"method": "r²SCAN", "program": "dft", "energy_above_hull_meV_per_atom": 11, "magnetic_order": "none"}, "notes_on_the_results": {"notes": ["The conductivity isn't settled, since at 600 K the calculated widths of its phonons are on average 20.7% of their frequencies, counting none as over 100%, and we trust this perturbation theory only up to 8%. Without four-phonon scattering, whose calculated rates are unsure once they are so high, the mean width would be 12.9%. The fitted force constants give no imaginary phonon.", "The solution itself came to 1.47 W/(m K), as a mean over directions. That and the figures below may be far off, and count as no values. In our tests, crystals that were too anharmonic mostly came out at 0.4 to 0.9 times their measured conductivities, but CuI at 4 times. The force constants were fitted to the forces in 70 randomly displaced supercells, with Born charges found by perturbation theory with r²SCAN.", "By direction, the solution came to 1.57 W/(m K) along a, 1.47 along b and 1.38 along c.", "The heat capacity is 3.03 MJ/(m³ K). In displacements as large as classical thermal motion's, the cubic forces are 22% of the harmonic ones. The strongest bonds set that figure, which says little of a loosely held atom. Over all the modes, most of which carry little heat, the phonons' widths are on average 20.7% of their frequencies, and would be 12.9% without four-phonon scattering. Four-phonon collisions make 35% of the scattering of those that carry the heat.", "Half of the heat is carried by phonons below 108 cm⁻¹, and nine tenths below 434, in a spectrum that reaches 906. Half is carried by free paths of over 0.36 nm, in modes that hold 5.6% of the heat capacity. Half is carried by phonons that are faster than 2.0 km/s, and half by those that live longer than 0.21 ps. These medians follow whichever modes still carry the heat, so more scattering can raise them.", "By frequency, in steps of 100 cm⁻¹ from zero, the shares of the heat are 40, 32, 8, 7, 4, 2 and 2%, with 4% above 700. By branch, counted from the lowest at each wavevector, the first 6 carry 9, 15, 4, 3, 0 and 1%, and the other 60 together 68%.", "These are the 8 modes with the largest shares of the heat on this mesh of 250 wavevectors, each with its number of equivalent wavevectors, its frequency, speed and lifetime, and their joint share: branch 2 at q = (0, 1/5, 0), ×2, 22 cm⁻¹, 3.1 km/s, 4.1 ps, 2.4%; branch 4 at q = (0, 0, 1/5), ×2, 50 cm⁻¹, 4.1 km/s, 1.4 ps, 2.4%; branch 1 at q = (1/5, 0, 0), ×2, 27 cm⁻¹, 2.7 km/s, 2.7 ps, 2.0%; branch 2 at q = (0, 1/5, 1/5), ×4, 32 cm⁻¹, 2.4 km/s, 1.9 ps, 1.8%; branch 2 at q = (1/5, 0, 0), ×2, 28 cm⁻¹, 2.9 km/s, 1.9 ps, 1.6%; branch 2 at q = (1/5, 1/5, 0), ×4, 32 cm⁻¹, 2.4 km/s, 1.8 ps, 1.6%; branch 3 at q = (0, 1/5, 0), ×2, 38 cm⁻¹, 5.2 km/s, 0.88 ps, 1.4%; branch 3 at q = (1/5, 0, 0), ×2, 50 cm⁻¹, 3.9 km/s, 0.90 ps, 1.4%. The modes nearest Γ also stand for the longer waves that the mesh misses, so their shares, and those of the lowest frequencies, depend on the mesh. The four-phonon rates are sampled at random, so the lifetime and share of a mode that is scattered mostly that way can be far off.", "It would be 12% higher without four-phonon scattering, the same with one isotope of each element, and the same by relaxation times, which treat every collision as resisting the flow. Tunnelling between modes gives 83% of it, or 1.2 W/(m K), which is left out of the shares of the heat above. In grains of 100 nm, whose walls scatter every phonon, it is 1.47 W/(m K), or 100% as much. That includes 1.2 W/(m K) of tunnelling, which was calculated again with the walls' scattering added to the modes' widths. Of the heat in those grains, tunnelling aside, half is carried below 110 cm⁻¹ and nine tenths below 436, and the lowest three branches carry 27%. With tunnelling, the conductivity within such a grain is 1.56 W/(m K) along a, 1.47 along b and 1.38 along c. Tunnelling isn't calculated again for the mean values without four-phonon scattering and with one isotope of each element, but is held at 1.2 W/(m K).", "By the fitted force constants, the lowest optical mode at Γ is 45 cm⁻¹, with 52% of its kinetic energy on Cd (38% on Cd1 and 14% on Cd2) and 45% on Nb (37% on Nb1); and the lowest mode of the waves that double the cell, at the zone-boundary point q = (0, 0, 1) ≡ (0, 1, 0), is 33 cm⁻¹, with 50% of its kinetic energy on O (22% on O5 and 17% on O4), 38% on Nb (37% on Nb1) and 12% on Cd. Under 40 cm⁻¹ the fit can be off by tens of cm⁻¹, and can hide a weak instability. A mode can be low because its atoms are heavy, so these shares needn't show which atom is held most loosely.", "At 600 K its phonons are strongly damped. Heat then also shifts their frequencies, which is left out, and can change the value by a third or more.", "In its harmonic spectrum, by frozen waves, a mode at Γ or on the zone's boundary is too soft, beside the calculation's noise, to be sure of its frequency or that it's real."]}, "run_times": {"this_property": ["Drawing of randomly displaced supercells: 2 s on 4 vCPUs (AMD EPYC).", "r²SCAN single point, 48 runs: from 9 s (110 atoms, 2 k-points) to 27 s (110 atoms, 2×2×2 k-mesh) on 16 vCPUs, summing to 11 min.", "r²SCAN single point, 26 runs: from 14 s (66 atoms, 4 k-points) to 36 s (88 atoms, 2 k-points) on 4 vCPUs (AMD EPYC), summing to 11 min.", "r²SCAN DFPT permittivity and Born charges with their ground state (22 atoms, 45 k-points, further k-points of its own for the field's response): 21 s on 16 vCPUs (AMD EPYC).", "phono3py and FourPhonon, phonon Boltzmann transport with three-phonon scattering and randomly sampled four-phonon processes, after a fit of force constants to given forces (22 atoms, 250 three-phonon q-points): 5.8 min on 16 vCPUs (Intel Xeon).", "Together these used 5.4 vCPU-hours."]}}